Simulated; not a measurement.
{"formula": "HfZr3O8", "space_group": "P-1", "property": "electric field gradients and quadrupole couplings", "method": {"name": "r²SCAN", "program": "dft", "known_error": "In our tests on 74 crystals, 83 quadrupole couplings of various elements lay typically 10% from the measured ones, and within 25% four times in five, though small ones can be far off."}, "notes": ["The gradients are for atoms at rest. Vzz is the tensor's principal value of largest size. A coupling is the size of eQVzz/h, for the isotope's tabulated quadrupole moment Q (Stone, IAEA, INDC(NDS)-0833, 2021). A site's number counts its element's sites in the structure's order.", "Spin–orbit coupling is left out, which can move the gradients at and beside Hf. In our tests it moved some heavy elements' by next to nothing, and Bi's in Bi₂Se₃ by over half.", "The remaining notes are on the crystal's structure and ground state.", "The gap in r²SCAN is typically 20 to 30% too narrow, by our tests."], "caution": "Some of these results are doubtful; see the notes after them.", "structure": {"cell": {"a": 5.144, "b": 5.322, "c": 10.43, "alpha": 89.94, "beta": 89.92, "gamma": 80.59}, "sites": [["Hf", "2i", 0.2236, 0.2091, 0.2291], ["Zr", "2i", 0.2233, 0.2091, 0.7292], ["Zr", "2i", 0.2245, 0.7098, 0.021], ["Zr", "2i", 0.224, 0.7095, 0.5214], ["O", "2i", 0.0488, 0.9766, 0.8782], ["O", "2i", 0.0497, 0.4786, 0.8709], ["O", "2i", 0.052, 0.9795, 0.3781], ["O", "2i", 0.0527, 0.4774, 0.3706], ["O", "2i", 0.4295, 0.3435, 0.583], ["O", "2i", 0.4305, 0.3447, 0.0842], ["O", "2i", 0.4308, 0.8467, 0.1667], ["O", "2i", 0.4322, 0.8427, 0.6669]], "relaxed_in": "r²SCAN", "starting_structure": "an ordered model of a disordered alloy, made by putting other elements into a structure from the Materials Project or the Crystallography Open Database and relaxing it with the learned potential PET-OMat"}, "values": {"sites": {"Hf": {"Vzz_1e21_V_per_m2": 12.6, "asymmetry": 0.12, "isotope": "177Hf", "quadrupole_coupling_size_MHz": 1023, "highest_NQR_line_MHz": 219}, "Zr1": {"Vzz_1e21_V_per_m2": 5.52, "asymmetry": 0.06, "isotope": "91Zr", "quadrupole_coupling_size_MHz": 23.5, "highest_NQR_line_MHz": 7.04}, "Zr2": {"Vzz_1e21_V_per_m2": 5.67, "asymmetry": 0.07, "isotope": "91Zr", "quadrupole_coupling_size_MHz": 24.1, "highest_NQR_line_MHz": 7.23}, "Zr3": {"Vzz_1e21_V_per_m2": 5.52, "asymmetry": 0.06, "isotope": "91Zr", "quadrupole_coupling_size_MHz": 23.5, "highest_NQR_line_MHz": 7.04}, "O1": {"Vzz_1e21_V_per_m2": 1.13, "asymmetry": 0.63, "Vzz_axis": "at 68° to its shortest bond (to Zr)", "isotope": "17O", "quadrupole_coupling_size_MHz": 0.701, "highest_NQR_line_MHz": 0.197}, "O2": {"Vzz_1e21_V_per_m2": 1.09, "asymmetry": 0.6, "Vzz_axis": "at 68° to its shortest bond (to Zr)", "isotope": "17O", "quadrupole_coupling_size_MHz": 0.675, "highest_NQR_line_MHz": 0.191}, "O3": {"Vzz_1e21_V_per_m2": 1.28, "asymmetry": 0.74, "Vzz_axis": "at 66° to its shortest bond (to Zr)", "isotope": "17O", "quadrupole_coupling_size_MHz": 0.792, "highest_NQR_line_MHz": 0.219}, "O4": {"Vzz_1e21_V_per_m2": -1.11, "asymmetry": 0.96, "Vzz_axis": "at 73° to its shortest bond (to Hf)", "isotope": "17O", "quadrupole_coupling_size_MHz": 0.687, "highest_NQR_line_MHz": 0.183}, "O5": {"Vzz_1e21_V_per_m2": 1.07, "asymmetry": 0.66, "Vzz_axis": "towards a neighbouring Zr", "isotope": "17O", "quadrupole_coupling_size_MHz": 0.66, "highest_NQR_line_MHz": 0.185}, "O6": {"Vzz_1e21_V_per_m2": 1.26, "asymmetry": 0.59, "Vzz_axis": "towards a neighbouring Hf", "isotope": "17O", "quadrupole_coupling_size_MHz": 0.78, "highest_NQR_line_MHz": 0.221}, "O7": {"Vzz_1e21_V_per_m2": 1.06, "asymmetry": 0.71, "Vzz_axis": "towards a neighbouring Zr", "isotope": "17O", "quadrupole_coupling_size_MHz": 0.653, "highest_NQR_line_MHz": 0.181}, "O8": {"Vzz_1e21_V_per_m2": 1.03, "asymmetry": 0.97, "Vzz_axis": "towards a neighbouring Zr", "isotope": "17O", "quadrupole_coupling_size_MHz": 0.639, "highest_NQR_line_MHz": 0.17}}}, "ground_state": {"method": "r²SCAN", "program": "dft", "energy_above_hull_meV_per_atom": 0, "magnetic_order": "none"}, "notes_on_the_results": {"notes": ["By Löwdin's projections, O1's p orbital along the axis of Vzz holds 1.67 electrons, and the two across it 1.68 each on average; O3's p orbital along the axis of Vzz holds 1.67 electrons, and the two across it 1.68 each on average; O6's p orbital along the axis of Vzz holds 1.63 electrons, and the two across it 1.68 each on average. These counts move charge from anions to cations, so they compare only between sites with like neighbours, and to about 0.03 electron. In our tests an imbalance of under 0.2 electron followed the gradient poorly.", "Where the asymmetry is near 1, Vzz's sign and axis say little."]}, "run_times": {"this_property": ["r²SCAN single point with electric field gradients (24 atoms, 147 k-points): 14 s on 16 vCPUs (AMD EPYC).", "r²SCAN single point (24 atoms, 147 k-points): 23 s on 16 vCPUs (AMD EPYC).", "Together these used 9.9 vCPU-minutes."]}}